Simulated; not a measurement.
{"formula": "Ba2Si5N8", "space_group": "Pmn2_1", "property": "surface energy and band edges", "of": {"face": "(1 0 0)", "termination": "half a plane of Si2N4, with Ba2Si3N4 at 1.43 Å beneath it as cut"}, "method": {"name": "r²SCAN on a slab, with HSE06 for the band edges that are marked so", "program": "dft", "known_error": "In our tests on ten faces, ionisation energies were on average 0.4 eV off in HSE06 and 0.8 in r²SCAN, and up to 1.1 and 1.7 too low (MgO), and seven faces' affinities 0.3 and 0.4 eV off on average, and up to 0.9 and 1.2; the surface energy is untested."}, "notes": ["The band edges are the crystal's own, and leave out the face's states in the gap.", "The cut leaves half of one plane on each side, and a face that ends in a whole plane can have very different values.", "The cut breaks 15.3 Ba–N (2.76 to 3.19 Å) and 6.1 Si–N (1.77 to 1.79 Å) bonds per nm², for the two new faces together.", "The slab is bare and stoichiometric. A learned potential (PET-OMat) chose its cut and starting positions, from which r²SCAN relaxed it, with its middle held. A reconstruction may have been missed.", "The remaining notes are on the crystal's structure and ground state.", "The gap in r²SCAN is typically 20 to 30% too narrow, by our tests."], "structure": {"cell": {"a": 5.784, "b": 6.968, "c": 9.387}, "sites": [["Ba", "2a", 0, 0.1201, 0], ["Ba", "2a", 0, 0.1442, 0.3676], ["Si", "2a", 0, 0.5804, 0.9072], ["Si", "2a", 0, 0.6001, 0.4712], ["Si", "2a", 0, 0.9475, 0.6903], ["Si", "4b", 0.2493, 0.6639, 0.1887], ["N", "2a", 0, 0.4235, 0.6031], ["N", "2a", 0, 0.5818, 0.0973], ["N", "2a", 0, 0.8014, 0.8386], ["N", "2a", 0, 0.8242, 0.5327], ["N", "4b", 0.2383, 0.0947, 0.6982], ["N", "4b", 0.2469, 0.554, 0.3611]], "relaxed_in": "r²SCAN", "starting_structure": "a calculated one from the Materials Project", "slab": {"atoms": 90, "thickness_A": 17.4, "surface_cell": {"a": 6.97, "b": 9.39, "gamma": 90.0}}}, "values": {"surface_energy_J_per_m2": 1.78, "ionisation_energy_eV": 5.21, "electron_affinity_eV": 1.87, "ionisation_energy_hse06_eV": 5.73, "electron_affinity_hse06_eV": 1.61, "gap_at_face_eV": 2.65, "filled_surface_states_above_valence_top_eV": 0.17, "empty_surface_states_below_conduction_bottom_eV": 0.51, "tensile_surface_stress_averaged_over_directions_N_per_m": -0.2, "outer_atoms_move_out_from_slab_middle_A": {"N": {"least": -0.17, "greatest": 0.13}, "Si": -0.28}}, "ground_state": {"method": "r²SCAN", "program": "dft", "energy_above_hull_meV_per_atom": 0, "magnetic_order": "none"}, "run_times": {"this_property": ["The learned potential PET-OMat, first guess at the structure, which DFT may not use (30 atoms): 10 s on 4 vCPUs (Intel Xeon).", "The learned potential PET-OMat, screening and relaxations of candidate slabs, 4 runs (at most 128 atoms): from 3.2 min (1 face) to 12 min (13 faces) on 16 vCPUs (AMD EPYC), summing to 28 min.", "r²SCAN single point, 8 runs (cell with vacuum): from 14 s (60 atoms, 4 k-points) to 3.7 min (90 atoms, 80 k-points) on 16 vCPUs (AMD EPYC), summing to 10 min.", "r²SCAN single point, 3 runs: from 19 s (30 atoms, 36 k-points) to 43 s (60 atoms, 6 k-points, cell with vacuum) on 4 vCPUs (AMD EPYC), summing to 87 s.", "r²SCAN single point, 3 runs: from 23 s (30 atoms, 45 k-points) to 3.2 min (30 atoms, 560 k-points) on 4 vCPUs, summing to 4.5 min.", "r²SCAN single point (60 atoms, 80 k-points, cell with vacuum): 1.9 min on 16 vCPUs (AMD EPYC).", "r²SCAN relaxation in a fixed cell, 3 runs (60 atoms, cell with vacuum): from 41 s (9 k-points, 8 steps) to 1.7 min (6 k-points, 7 steps) on 16 vCPUs, summing to 3.5 min.", "r²SCAN relaxation in a fixed cell, 4 runs (cell with vacuum): from 24 s (60 atoms, 6 k-points, 7 steps) to 3.5 min (90 atoms, 42 k-points, 10 steps) on 16 vCPUs (AMD EPYC), summing to 5.3 min.", "HSE06 single point with band energies (30 atoms, 18 k-points, bands at 2 k-points): 20 s on 16 vCPUs (AMD EPYC).", "r²SCAN single point with band energies, 2 runs (30 atoms, bands at 1 k-point): 14 s (18 k-points) and 15 s (24 k-points) on 4 vCPUs (AMD EPYC).", "r²SCAN single point with band energies, 2 runs (90 atoms, cell with vacuum): 67 s (9 k-points, bands at 14 k-points) and 75 s (12 k-points, bands at 18 k-points) on 16 vCPUs (AMD EPYC).", "HSE06 single point, 3 runs (60 atoms, cell with vacuum): from 65 s (4 k-points) to 2.7 min (12 k-points) on 16 vCPUs (AMD EPYC), summing to 5.3 min.", "Together these used 16 vCPU-hours.", "These runs were for 3 cuts of its faces together."]}}